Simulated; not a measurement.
{"formula": "WFeB", "space_group": "P-62m", "property": "plasma frequency and Fermi velocity", "method": {"name": "r²SCAN", "program": "The DFT code and BoltzTraP2 26.3.1", "known_error": "In our tests on 28 metals, its plasma frequencies missed the measured ones by 13% in the median and were mostly too high, most of all in the magnets Fe and FeSn, at 1.7 and 2.6 times the measured."}, "notes": ["BoltzTraP2 interpolated the bands from 1275 irreducible k-points. The sums over the Fermi surface are at 300 K, without spin–orbit coupling. The plasma frequency is Drude's, unscreened. All electrons are taken to have one mean free path λ, which isn't calculated. Correlations that make electrons heavier are left out.", "These are the figures of the magnetic order that is given, and can change much with that order.", "The remaining notes are on the crystal's structure and ground state.", "r²SCAN puts the magnetic metals Cr, Fe and Co too low in energy beside many of their compounds, so one that has been made can seem unstable, most of all where that element is among its competing phases.", "r²SCAN can give a metal moments that are too large, or that the real one lacks, and can choose the wrong order."], "caution": "The crystal's structure or ground state is in some doubt; see the notes after the results.", "values": {"plasma_frequency_eV": 2.37, "rms_fermi_velocity_1e5_m_per_s": 2.48, "resistivity_times_mean_free_path_1e-16_ohm_m2": 23.0, "lowest_plasma_frequency_eV": 1.77, "highest_plasma_frequency_eV": 3.25, "resistivity_times_mean_free_path_along_best_axis_1e-16_ohm_m2": 13.0, "resistivity_times_mean_free_path_along_worst_axis_1e-16_ohm_m2": 37.6}, "structure": {"cell": {"a": 5.912, "c": 3.097}, "sites": [["W", "3f", 0.4088, 0, 0], ["Fe", "3g", 0.7509, 0, 0.5], ["B", "1a", 0, 0, 0], ["B", "2d", "1/3", "2/3", 0.5]], "relaxed_in": "r²SCAN", "starting_structure": "a calculated one from the Open Quantum Materials Database"}, "ground_state": {"method": "r²SCAN", "program": "dft", "energy_above_hull_meV_per_atom": 29, "magnetic_order": "antiferromagnetic"}, "notes_on_the_results": {"notes": ["The plasma frequency is 1.77 eV in the ab plane and 3.25 along c, with a root mean square of 2.37. On their own k-mesh, these sums have 0.36 states per eV and atom at the Fermi level.", "The resistivity times λ is 37.6 × 10⁻¹⁶ Ω m² in the ab plane and 13.0 along c, with a harmonic mean of 23.0.", "The remaining notes are on the crystal's structure and ground state.", "Another structure of this formula, one from the Materials Project in space group Pnma, lies 15 meV per atom below the crystal.", "A non-collinear magnetic order, of which none was calculated, is likely to be lower.", "In its magnetic order, a distortion shifts atoms by up to 0.01 Å, which is averaged out in the structure that is given."]}, "run_times": {"this_property": ["r²SCAN single point with band energies, 10 runs (18 atoms, 800 k-points, spin-polarised): from 84 s (bands at 84 k-points) to 3.0 min (bands at 425 k-points) on 16 vCPUs (Intel Xeon), summing to 23 min.", "BoltzTraP2, band interpolation and Boltzmann transport, 4 runs (18 atoms): from 4 s (14 bands, 84 irreducible k-points) to 12 s (16 bands, 1,275 irreducible k-points) on 4 vCPUs (AMD EPYC), summing to 26 s.", "Together these used 6.3 vCPU-hours."]}}